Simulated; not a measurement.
{"formula": "Ba2CuGaS4", "space_group": "P2_1/m", "property": "band gap under pressure", "method": {"name": "r²SCAN, from cells of slightly less and more volume with the shape and atoms relaxed, at 0 K", "program": "dft", "known_error": "In our tests of r²SCAN on nine mostly stiff crystals without moments, the gap's dE/d ln V was on average 1.0 eV from the measured one and its dE/dP 7 meV per GPa, though a soft crystal's error per GPa can be many times that."}, "notes": ["The remaining notes are on the crystal's structure and ground state.", "r²SCAN puts Cu's and Ag's filled d levels too high, so such a compound's gap is typically 0.6 to 1.1 eV too narrow, and can close."], "values": {"gap_slope_with_pressure_meV_per_GPa": -45.1, "gap_slope_with_log_volume_eV": 2.46, "least_direct_gap_slope_with_log_volume_eV": 2.52, "hydrostatic_bulk_modulus_GPa": 54.4}, "structure": {"cell": {"a": 7.243, "b": 6.963, "c": 8.046, "beta": 106.23}, "sites": [["Ba", "2e", 0.2429, 0.25, 0.4377], ["Ba", "2e", 0.2555, 0.25, 0.9369], ["Cu", "2e", 0.737, 0.25, 0.3087], ["Ga", "2e", 0.7129, 0.25, 0.8024], ["S", "2e", 0.891, 0.25, 0.0917], ["S", "2e", 0.8915, 0.25, 0.6032], ["S", "4f", 0.4933, 0.003, 0.2513]], "relaxed_in": "r²SCAN", "starting_structure": "a guess, made by putting other elements into another crystal's structure, and relaxing or resizing it with learned potentials"}, "ground_state": {"method": "r²SCAN", "program": "dft", "energy_above_hull_meV_per_atom": 7, "band_gap_eV": 1.72, "magnetic_order": "none"}, "notes_on_the_results": {"notes": ["With 2% less and more volume (steps of 0.02 in ln V), and the shape and atoms relaxed, the pressure changes by +1.14 and −1.04 GPa, which is a bulk modulus of 54.4 GPa. Each 1% of volume changes a by 0.24%, b by 0.47% and c by 0.28%, and the angles too.", "The r²SCAN gap changes by −51 meV when squeezed and by +48 meV when stretched, so dE/d ln V is 2.46 eV and dE/dP is −45.1 meV per GPa.", "The least direct gap changes by −52 meV when squeezed and by +48 meV when stretched, so its dE/d ln V is 2.52 eV and its dE/dP is −46.3 meV per GPa."]}, "run_times": {"this_property": ["r²SCAN relaxation in a fixed cell, 7 runs (16 atoms, 96 k-points): from 15 s (1 step) to 23 s (5 steps) on 16 vCPUs (AMD EPYC), summing to 2.3 min.", "r²SCAN single point with band energies, 3 runs (16 atoms, 24 k-points): from 10 s (bands at 35 k-points) to 12 s (bands at 50 k-points) on 16 vCPUs (AMD EPYC), summing to 33 s.", "Together these used 45 vCPU-minutes."]}}